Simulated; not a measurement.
{"formula": "Ba2ZnAmO6", "space_group": "Fm-3m", "property": "relaxed structure and formation energy", "method": {"name": "r²SCAN", "program": "dft", "known_error": "On compounds of Pa to Cm in our tests, with or without rVV10, it missed over 50 measured formation enthalpies by 0.07 to 0.08 eV per atom and 147 volumes by 2.2% on average."}, "notes": ["DFT took every step of the relaxation. No distortion of lower symmetry was looked for, except any that an order of spins or orbitals brings, so the crystal may be unstable against one.", "The values with spin–orbit coupling rest on a further run, with no atom moved and the spins started along c. All the others leave it out. With Pa to Cm we haven't tested the coupling's effect on the formation energy against measurement, and it can differ much between functionals and between programs.", "The hull is built from a list of measured and predicted phases of these elements, in the same method. Most of those were relaxed by a learned potential and then loosely by DFT, which in a few left the potential's cell as it was.", "In our tests the cohesive energies of Th to Cm missed by up to 1 eV per atom.", "The density takes Am's mass number as 243.", "Our list of phases has no other structure of this formula, so none was compared.", "Nearly all the compounds of Am from which the hull is built are copies of like elements' compounds, so a missing competing phase is likelier than usual.", "A partly filled 5f shell has several states in r²SCAN, and a calculation can end in one that is up to 0.1 eV per atom above the lowest, with another gap and another ranking of the magnetic orders. In our tests against measurement, r²SCAN bound trivalent americium too weakly, by about 0.8 eV for each Am atom, and tetravalent by 0.4. So it can make americium divalent where it really isn't.", "The moments on americium are the spins alone, without the orbital moment, which opposes the spin and is usually as large or larger. The real moments on americium, and their order, may be quite different, or they may vanish.", "Americium has no stable isotope, so this crystal is radioactive.", "Its gap is called direct or indirect in the zone of the magnetic cell, which is twice as large as the crystal's primitive cell and folds its bands. r²SCAN puts the filled 5f levels of americium too high and the empty ones too low, so the real gap may be much wider than r²SCAN's, as it was by 1.5 to 2 eV in our tests of three dioxides.", "r²SCAN can choose the wrong magnetic order, or give one to a crystal that really has none."], "values": {"formation_energy_eV_per_atom": -2.526, "energy_above_hull_meV_per_atom": 0, "cohesive_energy_eV_per_atom": 5.01, "band_gap_eV": 0.59, "gap_is_direct": false, "least_direct_gap_eV": 0.65, "density_g_per_cm3": 7.77, "volume_Å3_per_atom": 14.52, "magnetic_order": "antiferromagnetic", "kind_of_order_is_decided_in_this_method": true, "net_moment_μB_per_formula_unit": 0.0, "formation_energy_with_spin_orbit_eV_per_atom": -2.604, "band_gap_with_spin_orbit_eV": 0.51, "dimensions_of_bonding": 3, "is_polar": false, "nearest_neighbours_Å": {"Am–O": 2.07, "Zn–O": 2.11, "Ba–O": 2.95}, "neighbours": {"Ba": "12 O at 2.95 Å [BaO₁₂ cuboctahedron]", "Zn": "6 O at 2.11 Å [ZnO₆ octahedron]", "Am": "6 O at 2.07 Å [AmO₆ octahedron]", "O": "1 Am at 2.07 Å, 1 Zn at 2.11 Å and 4 Ba at 2.95 Å"}, "shortest_distances_of_other_pairs_Å": {"Ba–Zn": 3.61, "Ba–Am": 3.61}, "lowest_mixture_of_other_formulas": [{"formula": "Ba2AmO5", "space_group": "C2/c", "share_of_atoms": 0.8, "formation_energy_eV_per_atom": -2.741, "structure_is_by_analogy": true}, {"formula": "ZnO", "space_group": "P6_3mc", "share_of_atoms": 0.2, "formation_energy_eV_per_atom": -1.636, "structure_is_from": "the Materials Project"}], "energy_above_that_mixture_meV_per_atom": -6}, "structure": {"cell": {"a": 8.342}, "sites": [["Ba", "8c", 0.25, 0.25, 0.25], ["Zn", "4a", 0, 0, 0], ["Am", "4b", 0.5, 0.5, 0.5], ["O", "24e", 0.2523, 0, 0]], "relaxed_in": "r²SCAN", "before_relaxation": {"source": "a guess, made by putting other elements into another crystal's structure, with its cell estimated from like compounds, by learned potentials and a fit to DFT's volumes", "left_out_as_compressed": true, "compared_with": "the relaxed cell, which is over 3% larger"}}, "notes_on_the_results": {"notes": ["Through its 12 O, Ba shares faces with 6 Ba, 4 Zn and 4 Am, and corners with 12 Ba. Through its 6 O, Zn shares faces with 8 Ba, and corners with 6 Am. Through its 6 O, Am shares faces with 8 Ba, and corners with 6 Zn.", "The formation energy is relative to bcc Ba, hcp Zn, distorted double hcp Am (antiferromagnetic in r²SCAN, unlike the real metal) and O₂ molecules.", "The relaxed crystal is itself among the listed phases, one built by analogy with a form of Ba₂ZnPuO₆.", "A distortion to a lower symmetry strains the crystal by up to 0.4% and shifts atoms by up to 0.08 Å, which is averaged out in the structure that is given. Before that averaging, Am has 6 O (4 at 2.03 and 2 at 2.14 Å).", "Spin–orbit coupling changes the gap by at most a third, and on average narrows the direct gaps by under a third of the least one, so the bands are taken not to be inverted by it."]}, "run_times": {"relaxation_and_ground_state": ["r²SCAN single point, 15 runs (spin-polarised): from 14 s (10 atoms, 4×4×4 k-mesh) to 48 s (10 atoms, 7×7×7 k-mesh) on 4 vCPUs (Intel Xeon), summing to 7.0 min.", "r²SCAN single point, 9 runs (spin-polarised): from 10 s (10 atoms, 128 k-points, light settings) to 56 s (20 atoms, 196 k-points) on 16 vCPUs (Intel Xeon), summing to 4.4 min.", "r²SCAN relaxation, 3 runs (spin-polarised): from 29 s (10 atoms, 7×7×7 k-mesh, 6 steps) to 77 s (10 atoms, 5×5×5 k-mesh, 10 steps) on 16 vCPUs (Intel Xeon), summing to 2.9 min.", "r²SCAN single point with band energies, 3 runs (20 atoms, 150 k-points, spin-polarised): from 35 s (bands at 7 k-points) to 47 s (bands at 15 k-points) on 16 vCPUs (Intel Xeon), summing to 2.1 min.", "r²SCAN single point with band energies (20 atoms, 36 k-points, bands at 10 k-points, spin-polarised): 72 s on 4 vCPUs (Intel Xeon).", "r²SCAN+SOC single point with band energies, 2 runs (20 atoms, 36 k-points): 2.7 min (bands at 10 k-points) and 13 min (with a search for the band edges over many further k-points) on 16 vCPUs (Intel Xeon).", "Together these used 7.3 vCPU-hours."]}}